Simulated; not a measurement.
{"formula": "Tl2TeSe3", "space_group": "C2/c", "property": "plasma frequency and Fermi velocity", "method": {"name": "r²SCAN+rVV10", "program": "The DFT code and BoltzTraP2 26.3.1", "known_error": "In our tests on 28 metals, its plasma frequencies missed the measured ones by 13% in the median and were mostly too high, most of all in the magnets Fe and FeSn, at 1.7 and 2.6 times the measured."}, "notes": ["BoltzTraP2 interpolated the bands from 3775 irreducible k-points. The sums over the Fermi surface are at 300 K, without spin–orbit coupling. The plasma frequency is Drude's, unscreened. All electrons are taken to have one mean free path λ, which isn't calculated. Correlations that make electrons heavier are left out."], "caution": "Some of these results are doubtful; see the notes after them.", "values": {"plasma_frequency_eV": 0.29, "rms_fermi_velocity_1e5_m_per_s": 2.16, "resistivity_times_mean_free_path_1e-16_ohm_m2": null, "lowest_plasma_frequency_eV": 0.25, "highest_plasma_frequency_eV": 0.31, "resistivity_times_mean_free_path_along_best_axis_1e-16_ohm_m2": null, "resistivity_times_mean_free_path_along_worst_axis_1e-16_ohm_m2": null}, "structure": {"cell": {"a": 14.433, "b": 6.229, "c": 8.217, "beta": 106.32}, "sites": [["Tl", "8f", 0.1773, -0.0097, 0.0917], ["Te", "4e", 0, 0.454, 0.25], ["Se", "4e", 0, 0.0408, 0.25], ["Se", "8f", 0.1393, 0.4864, 0.0665]], "relaxed_in": "r²SCAN+rVV10", "starting_structure": "a calculated one from the Alexandria database"}, "ground_state": {"method": "r²SCAN+rVV10", "program": "dft", "energy_above_hull_meV_per_atom": 40, "magnetic_order": "none"}, "notes_on_the_results": {"notes": ["The plasma frequency is 0.25 eV at 5° from c and 0.31 across that direction, with a root mean square of 0.29. On their own k-mesh, these sums have 0.020 states per eV and atom at the Fermi level.", "The resistivity times λ is 1900 × 10⁻¹⁶ Ω m² at 6° from c and 1200 across that direction, with a harmonic mean of 1400. A product of over 999 isn't given as a value, since it is only rough, and the k-mesh's noise can make it far too low.", "In this method it has few carriers, whose number rests on a slight overlap of the bands, so these figures are only rough.", "The remaining notes are on the crystal's structure and ground state.", "The crystal lies 40 meV per atom above another structure of this formula, one built by analogy in space group Pnma.", "The ground state's bands, in r²SCAN+rVV10, touch or overlap only slightly, and that functional can close a real gap."]}, "run_times": {"this_property": ["r²SCAN+rVV10 single point with band energies, 10 runs (12 atoms, 72 k-points): from 12 s (bands at 72 k-points) to 2.3 min (bands at 1,887 k-points) on 16 vCPUs (Intel Xeon), summing to 8.4 min.", "BoltzTraP2, band interpolation and Boltzmann transport, 4 runs (12 atoms, 4 bands): from 3 s (72 irreducible k-points) to 6 s (1,208 irreducible k-points) on 4 vCPUs (Intel Xeon), summing to 15 s.", "BoltzTraP2, band interpolation and Boltzmann transport (12 atoms, 4 bands, 3,775 irreducible k-points): 28 s on 32 vCPUs (Intel Xeon).", "Together these used 2.5 vCPU-hours."]}}